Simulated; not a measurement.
{"formula": "Mo2Fe3Co", "space_group": "P6_3/mmc", "property": "Bader charges", "method": {"name": "r²SCAN, with Bader's analysis of the density", "program": "our DFT code", "known_error": "In our tests on over 100 crystals, our DFT code's and VASP's mean charges of an element differed by 0.01 e in the median, and by about 0.3 e at most, in perchlorates, where our DFT code's match a calculation with all the electrons."}, "notes": ["A Bader charge is not an oxidation state: in a salt it's usually smaller, and in an alloy it also counts how the atoms share the space.", "Our own script averages the atoms' charges, and gives any maximum of the density on a bond between two like atoms of a non-metal or metalloid to those atoms.", "Electrons between the atoms, as in an electride, count as an atom's unless the density has a maximum there.", "The remaining notes are on the crystal's structure and ground state.", "r²SCAN puts the magnetic metals Cr, Fe and Co too low in energy beside many of their compounds, so one that has been made can seem unstable, most of all where that element is among its competing phases.", "r²SCAN can give a metal moments that are too large, or that the real one lacks, and can choose the wrong order."], "values": {"mean_charges_e": {"Mo": 0.35, "Fe": -0.09, "Co": -0.43}, "mean_basin_volumes_Å3": {"Mo": 15.4, "Fe": 11.4, "Co": 12.0}}, "structure": {"cell": {"a": 4.795, "c": 7.734}, "sites": [["Mo", "4f", "1/3", "2/3", 0.0592], ["Fe", "6h", 0.8308, 0.6616, 0.25], ["Co", "2a", 0, 0, 0]], "relaxed_in": "r²SCAN", "starting_structure": "a calculated one from the Alexandria database"}, "ground_state": {"method": "r²SCAN", "program": "our DFT code", "energy_above_hull_meV_per_atom": 198, "magnetic_order": "ferromagnetic"}, "run_times": {"this_property": ["Our DFT code, r²SCAN single point with Bader charges (12 atoms, 756 k-points, spin-polarised): 16 s on 16 vCPUs (AMD EPYC)."]}}